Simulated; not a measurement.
{"formula": "KPbLaBr6", "space_group": "P-31c", "property": "band gap", "method": {"name": "HSE06, without phonons or spin–orbit coupling, but for the values that name the coupling", "program": "dft", "known_error": "In our tests on ten halides of Tl or Pb, HSE06 without spin–orbit coupling missed the measured gap by 0.3 eV on average, either way."}, "notes": ["HSE06's band edges were sought on its k-mesh, at points where the ground state's bands lie at or near their edges, and where its own levels pointed to a narrower gap. So a place that symmetry doesn't fix is usually taken from those bands, and is only rough.", "The change that spin–orbit coupling makes to the gap is from HSE06 made self-consistent with it.", "In our tests on five halides of Tl or Pb, HSE06's gap with the coupling was 0.4 to 1.0 eV narrower than the measured one.", "Coordinates of k are in the reciprocal axes of the conventional cell."], "structure": {"cell": {"a": 7.709, "c": 13.416}, "sites": [["K", "2b", 0, 0, 0], ["Pb", "2c", "1/3", "2/3", 0.25], ["La", "2d", "2/3", "1/3", 0.25], ["Br", "12i", 0.0075, 0.364, 0.6257]], "relaxed_in": "r²SCAN+rVV10", "starting_structure": "a calculated one from the Alexandria database"}, "values": {"band_gap_eV": 5.14, "gap_type": "indirect", "valence_top_at": "near k = (0.36, −0.18, 0.11)", "conduction_bottom_at": "Γ", "least_direct_gap_eV": 5.19, "least_direct_gap_at": "near k = (0.36, −0.18, 0.11)", "band_gap_with_spin_orbit_eV": 4.25, "gap_type_with_spin_orbit": "indirect, but nearly direct", "least_direct_gap_with_spin_orbit_eV": 4.27}, "ground_state": {"method": "r²SCAN+rVV10", "program": "dft", "energy_above_hull_meV_per_atom": 67, "band_gap_eV": 4.1, "band_gap_with_spin_orbit_eV": 3.71, "magnetic_order": "none"}, "notes_on_the_results": {"notes": ["At their nearest, the two edges' k-points lie 0.29 Å⁻¹ apart."]}, "run_times": {"this_property": ["HSE06 single point with band energies, 2 runs (18 atoms, 12 k-points): 29 s (bands at 4 k-points) and 40 s (bands at 3 k-points) on 16 vCPUs.", "HSE06+SOC single point with band energies (18 atoms, 12 k-points, bands at 3 k-points): 4.0 min on 32 vCPUs (Intel Xeon).", "Together these used 2.4 vCPU-hours."]}}